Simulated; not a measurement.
{"formula": "NaLa2RuO6", "space_group": "P2_1/c", "property": "a calculation that gave no result", "of": {"calculation": "magnetocrystalline anisotropy", "settings": {"functional": "r2SCAN", "self-consistent": false}}, "method": {"name": "magnetocrystalline anisotropy, for the crystal as relaxed in r²SCAN", "program": "dft"}, "notes": ["The remaining notes are on the crystal's structure and ground state.", "r²SCAN can choose the wrong magnetic order, or give one to a crystal that really has none."], "caution": "The crystal's structure or ground state is in some doubt; see the notes after the results.", "structure": {"cell": {"a": 5.604, "b": 5.929, "c": 9.745, "beta": 124.61}, "sites": [["Na", "2a", 0, 0, 0], ["La", "4e", 0.2317, 0.0641, 0.7476], ["Ru", "2d", 0.5, 0, 0.5], ["O", "4e", 0.1657, 0.1759, 0.4518], ["O", "4e", 0.2692, 0.7221, 0.4393], ["O", "4e", 0.3748, 0.041, 0.2693]], "relaxed_in": "r²SCAN", "starting_structure": "a measured one from the Crystallography Open Database"}, "ground_state": {"method": "r²SCAN", "program": "dft", "energy_above_hull_meV_per_atom": 0, "magnetic_order": "antiferromagnetic"}, "notes_on_the_results": {"notes": ["The anisotropy is not settled, since spin–orbit coupling cants the spins or mixes the levels too strongly for second variation to hold. Second variation gives K = 0.83 MJ/m³, which isn't given as a value. Spin–orbit coupling is added to the collinear state by second variation. In r²SCAN the spin moments within atomic spheres are Ru ±1.58, O1 ±0.13, O2 ±0.11, O3 ±0.11 μB. Without spin–orbit coupling, and on a rough k-mesh, the gap is about 1.5 eV. The finest k-mesh has 288 points, with 149 empty bands and a smearing of 0.05 eV.", "The remaining notes are on the crystal's structure and ground state.", "Without a U, the gap in r²SCAN of a compound with moments on an open d shell can be several times too narrow.", "The ground state leaves out spin–orbit coupling, which is strong on Ru, and can change or remove the moments, and with them the order and any gap."]}, "run_times": {"this_calculation": ["r²SCAN single point with force-theorem magnetic anisotropy, 2 runs (20 atoms, 36 k-points, spin-polarised): 40 s and 2.0 min (288-point k-mesh for the non-self-consistent bands) on 16 vCPUs (AMD EPYC).", "pymatgen, Ewald sums of magnetic dipoles: 1 s on 4 vCPUs (Intel Xeon).", "Together these used 42 vCPU-minutes."]}}